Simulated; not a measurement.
{"material": "amorphous Ta₅₅Ti₃₂Si₁₃ oxide", "family": "optical oxide films and glasses", "design": {"base": "Ta", "second": "Ti", "second_percent": 32, "third": "Si", "third_percent": 13, "fourth": null, "fourth_percent": 0}, "nominal_atomic_percent": {"O": 69.47, "Si": 3.97, "Ta": 16.79, "Ti": 9.77}, "method": "One cell of this glass, which learned potentials quenched from the melt and DFT then relaxed. One cell's values scatter about the glass's. Springs kept the hot anions from pairing. So fast a quench leaves more disorder than a real glass has, and the composition may really crystallise or unmix. VASP then calculated the cells in r²SCAN+rVV10 at one k-point, without spin. A cell counts as relaxed if no force is over 0.15 eV/Å. A learned potential proposes how the ions follow a strain or a field, and directions in which it slides are pinned. That can leave one cell's modulus a fifth too high. The moduli are Voigt's averages, an upper bound. Neighbours are counted within 1.32 times the cation's usual distance to its three nearest anions, and their means are over the cations. The mean bond length averages each kind of bond's median. The formation energy is from the elements' crystals and molecules, whose runs had their own cutoff and k-meshes, with no correction. The electrons' responses are plain r²SCAN's. The spectrum is of independent electrons on a finer mesh, with the empty bands raised by HSE06's shift. Tauc's line is fitted where α is 30,000 to 200,000 per cm, and no gap is given where it ends well below the cells' lowest transitions. The index is at 633 nm, from ε∞ in a finite field, with that spectrum's dispersion.", "check_against_measurements": {"summary": "Against measurements on dense films and bulk glasses of oxides and oxynitrides, this method's mean error, and its root-mean-square error in a change, were: density 1% low and 5% (45 cases); Young's modulus 18% low and 21% (29 cases); index 1% high and 3% (34 cases); dielectric constant κ 3% low and 37% (76 cases); Tauc gap 13% low and 23% (31 cases, and 1 with no value). Over amorphous materials of all sorts, they were 1% high and 2% for 50 bond lengths, and 1% high and 13% for 53 coordination numbers. No formation energy or thermal conductivity was compared.", "properties": {"density": {"bar": "met", "least_change_taken_as_resolved": "12%"}, "Young's modulus": {"bar": "missed, with an error in a change of 21% (23% among films), against a bar of 11% and 64% for predicting no change", "least_change_taken_as_resolved": "26%"}, "refractive index": {"bar": "missed, with an error in a change of 4.1% among films, against a bar of 3.5% and 19% for predicting no change", "least_change_taken_as_resolved": "7%"}, "dielectric constant κ": {"bar": "missed, with an error in a change of 37% (45% among films), against a bar of 15% and 90% for predicting no change", "least_change_taken_as_resolved": "57%"}, "Tauc gap": {"bar": "missed, with an error in a change of 23%, against a bar of 9% and 39% for predicting no change", "least_change_taken_as_resolved": "26%"}, "mean bond length": {"bar": "missed, with an error in a change of 2.7% among films, against a bar of 2% and 22% for predicting no change", "least_change_taken_as_resolved": "4%"}, "mean coordination number": {"bar": "missed, with an error in a change of 13% (15% among films), against a bar of 10% and 69% for predicting no change", "least_change_taken_as_resolved": "17%"}}}, "atoms_in_the_cell": {"O": 68, "Si": 4, "Ta": 16, "Ti": 10}, "density_g_per_cm3": 5.815, "youngs_modulus_gpa": 93.15, "mean_coordination": 5.2, "mean_bond_length_angstrom": 1.891, "formation_energy_ev_per_atom": -3.076, "bulk_modulus_gpa": 75.996, "shear_modulus_gpa": 35.945, "failures": [], "structure_from_the_learned_potential": {"cubic_cell_side_angstrom": 10.927, "positions_angstrom": {"O": [[5.21, 7.156, 8.74], [6.719, 6.317, 6.608], [6.91, 1.078, 2.776], [0.962, 5.842, 9.293], [10.077, 8.02, 1.585], [2.676, 9.251, 8.65], [8.221, 1.472, 8.502], [9.21, 9.521, 10.096], [6.847, 0.406, 5.97], [8.014, 3.783, 6.252], [2.93, 3.297, 5.514], [9.226, 7.512, 6.274], [2.462, 9.394, 5.941], [0.682, 9.833, 2.143], [0.219, 8.56, 4.852], [7.362, 5.676, 4.063], [3.779, 5.498, 1.755], [2.397, 8.001, 2.982], [1.925, 6.086, 5.128], [4.028, 1.87, 3.776], [0.84, 8.585, 10.377], [6.739, 3.605, 0.228], [10.488, 2.234, 2.037], [3.333, 0.844, 8.979], [2.077, 1.783, 1.894], [8.633, 8.269, 3.717], [1.475, 0.589, 4.335], [4.795, 9.217, 7.138], [9.132, 10.322, 1.777], [1.295, 0.548, 7.049], [9.624, 6.216, 10.73], [7.661, 9.743, 8.017], [6.584, 9.024, 10.391], [5.897, 3.312, 5.102], [3.181, 7.125, 10.344], [10.004, 4.775, 4.915], [0.374, 0.58, 0.106], [10.768, 2.85, 8.156], [0.453, 8.077, 7.573], [8.605, 2.951, 3.392], [0.375, 2.593, 5.138], [6.059, 1.461, 9.802], [1.283, 3.925, 3.199], [6.513, 8.498, 5.39], [4.152, 0.57, 6.224], [5.214, 2.841, 7.417], [9.895, 5.383, 2.268], [2.748, 3.952, 8.316], [1.036, 3.108, 10.755], [5.995, 6.144, 0.317], [5.838, 3.864, 2.556], [9.456, 1.663, 6.282], [8.008, 7.352, 9.018], [9.118, 3.782, 9.985], [2.961, 6.81, 7.466], [4.363, 8.258, 1.223], [1.087, 6.336, 1.106], [9.499, 5.208, 7.752], [6.931, 4.592, 8.736], [5.003, 10.241, 3.888], [9.756, 0.193, 4.007], [4.188, 7.503, 5.094], [4.592, 5.224, 6.541], [0.795, 4.636, 6.925], [8.506, 1.45, 0.598], [4.498, 0.499, 1.064], [4.133, 3.276, 0.017], [9.903, 10.121, 6.515]], "Si": [[10.432, 8.581, 6.383], [7.883, 8.929, 9.381], [0.755, 1.94, 0.946], [10.394, 6.478, 1.184]], "Ta": [[6.346, 4.31, 6.969], [2.84, 6.99, 1.397], [4.355, 1.496, 10.378], [2.066, 2.281, 3.781], [10.645, 9.738, 0.397], [1.759, 7.636, 8.947], [8.595, 5.54, 9.27], [2.584, 4.996, 6.564], [2.394, 7.905, 4.827], [10.145, 9.42, 3.241], [1.047, 3.976, 9.046], [9.985, 3.594, 6.471], [7.83, 2.411, 10.149], [5.255, 7.681, 10.589], [7.829, 7.238, 5.045], [5.008, 7.296, 6.882]], "Ti": [[4.494, 2.307, 5.813], [5.307, 4.432, 0.922], [5.529, 10.143, 5.664], [0.127, 0.748, 5.655], [7.077, 3.903, 3.817], [8.287, 0.323, 7.138], [8.745, 1.169, 2.437], [10.368, 3.999, 3.316], [2.84, 10.591, 7.428], [5.14, 0.692, 2.773]]}}, "structure_relaxed_by_dft": {"cubic_cell_side_angstrom": 10.931, "positions_angstrom": {"O": [[5.2, 7.199, 8.67], [6.763, 6.222, 6.581], [6.909, 1.125, 2.838], [0.947, 5.824, 9.313], [9.996, 8.033, 1.636], [2.676, 9.218, 8.669], [8.253, 1.531, 8.508], [9.163, 9.49, 10.148], [6.929, 0.42, 5.974], [8.053, 3.727, 6.317], [2.966, 3.333, 5.489], [9.214, 7.498, 6.274], [2.432, 9.377, 5.926], [0.655, 9.794, 2.165], [0.183, 8.547, 4.849], [7.393, 5.682, 4.013], [3.776, 5.535, 1.766], [2.394, 8.015, 2.99], [1.884, 6.054, 5.119], [4.057, 1.873, 3.755], [0.822, 8.56, 10.411], [6.74, 3.658, 0.256], [10.487, 2.254, 2.034], [3.423, 0.782, 8.97], [2.081, 1.76, 1.892], [8.528, 8.366, 3.8], [1.503, 0.6, 4.3], [4.724, 9.252, 7.088], [9.121, 10.362, 1.788], [1.389, 0.536, 7.032], [9.645, 6.284, 10.723], [7.703, 9.787, 8.026], [6.518, 9.034, 10.329], [5.919, 3.376, 5.119], [3.166, 7.064, 10.313], [10.024, 4.755, 4.908], [0.357, 0.562, 0.123], [10.782, 2.806, 8.15], [0.432, 8.049, 7.574], [8.608, 2.991, 3.372], [0.431, 2.59, 5.127], [6.078, 1.534, 9.803], [1.276, 3.938, 3.161], [6.455, 8.409, 5.598], [4.2, 0.574, 6.179], [5.179, 2.821, 7.408], [9.85, 5.385, 2.253], [2.743, 3.932, 8.324], [1.068, 3.072, 10.76], [5.972, 6.152, 0.25], [5.777, 3.888, 2.556], [9.53, 1.645, 6.271], [7.991, 7.349, 9.002], [9.196, 3.825, 10.069], [2.898, 6.807, 7.45], [4.295, 8.313, 1.14], [1.051, 6.368, 1.151], [9.526, 5.183, 7.765], [7.015, 4.483, 8.767], [5.097, 10.221, 3.917], [9.759, 0.215, 4.017], [4.152, 7.437, 5.083], [4.612, 5.248, 6.629], [0.807, 4.631, 6.946], [8.444, 1.492, 0.607], [4.552, 0.501, 1.059], [4.122, 3.3, 10.92], [9.948, 10.125, 6.541]], "Si": [[10.423, 8.573, 6.391], [7.853, 8.928, 9.375], [0.757, 1.926, 0.953], [10.363, 6.505, 1.201]], "Ta": [[6.372, 4.268, 6.993], [2.822, 7.014, 1.386], [4.374, 1.507, 10.386], [2.081, 2.306, 3.773], [10.62, 9.73, 0.415], [1.731, 7.604, 8.951], [8.627, 5.552, 9.282], [2.594, 5.021, 6.582], [2.348, 7.88, 4.833], [10.103, 9.445, 3.268], [1.035, 3.951, 9.055], [10.023, 3.589, 6.475], [7.837, 2.497, 10.141], [5.195, 7.676, 10.526], [7.818, 7.208, 5.063], [5.06, 7.302, 6.802]], "Ti": [[4.505, 2.324, 5.789], [5.268, 4.461, 0.905], [5.573, 10.19, 5.692], [0.21, 0.735, 5.667], [7.058, 3.913, 3.767], [8.353, 0.361, 7.153], [8.739, 1.212, 2.425], [10.373, 4.009, 3.29], [2.932, 10.524, 7.432], [5.162, 0.679, 2.782]]}}, "run_times": ["melt and quench on the learned potential PET-MAD-S 1.6 (with VASP's single points, to correct its pressure), 6 runs (98 to 102 atoms): 10,841 to 14,034 s each on 4 vCPUs (AMD EPYC).", "r²SCAN+rVV10 relaxation in VASP, 6 runs (98 to 102 atoms): 568 to 2,191 s each on 16 vCPUs (AMD EPYC, Intel Xeon).", "r²SCAN response to a field in VASP, 4 runs (98 to 102 atoms): 1,949 to 3,143 s each on 16 vCPUs (AMD EPYC, Intel Xeon).", "r²SCAN response to a field in VASP (again, by damped steps, as the Born charges had missed their sum rule), 2 runs (98 atoms): 3,740 to 4,794 s each on 16 vCPUs (AMD EPYC).", "r²SCAN+rVV10 force constants in VASP, 4 runs (98 to 102 atoms): 673 to 969 s each on 16 vCPUs (AMD EPYC).", "r²SCAN+rVV10 elastic constants in VASP, 6 runs (98 to 102 atoms): 1,236 to 2,190 s each on 16 vCPUs (AMD EPYC, Intel Xeon).", "HSE06 levels in VASP, 4 runs (98 to 102 atoms): 203 to 338 s each on 16 vCPUs (AMD EPYC, Intel Xeon).", "r²SCAN optical spectrum in VASP, 4 runs (98 to 102 atoms): 910 to 1,538 s each on 16 vCPUs (AMD EPYC)."]}